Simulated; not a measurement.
{"formula": "BaNi2F6", "space_group": "P-31m", "property": "orbital make-up of the electronic states", "method": {"name": "r²SCAN+U (U = 2.4 eV on Ni), with Löwdin's projections of the states", "program": "our DFT code", "known_error": "In our tests on eleven compounds of Cr to Ni, VASP's U, which acts on other orbitals than our DFT code's, gave the d states 1 to 9 points more of the valence edge, in one made the lowest empty state another band's, and moved the d states' centre up by up to 0.4 eV and the anion's p down by up to 0.6 in the five where those were compared, while another choice of orbitals often changes a share by 10 to 60% of itself."}, "notes": ["Our DFT code projects the states on free atoms' orbitals, made orthogonal by Löwdin's method, and our own script averages over energy, so counts and shares are approximate.", "A shell's centre is the mean energy of the middle 80% of its filled states, over all its element's atoms, and its marks are the means around their 10% and 90% points. Its count includes its share of the bonds, so a formally empty shell has one too.", "What a shell has below the lowest energy that is counted, as in the 2s bands of N, O and F, is left out, so its count can be short.", "Energies are from the valence-band top, and states are counted down to −12 eV, or −17 for Ba 5p. A shell may have gaps between its marks, so its centre is a mean and needn't be a level. Weight in a distant band can pull a mark far out, and the centre too.", "The U lowers the filled states of the shell that it acts on and raises the empty ones, so these figures depend on its size.", "The shares of the highest filled and the lowest empty state are means over any states that are degenerate with them. Those within 0.3 eV can differ, since a flatter band nearby can outweigh that state.", "The rest of the states lies in shells that aren't named, such as most elements' outer s, or in no orbital, as between the atoms. Most metals' empty p shells aren't projected on, so their neighbours' counts and shares take in part of that weight.", "The empty d shell of Ba is projected on for the shares, and not for the counts.", "The d shell of Ba is wide enough to take in part of the neighbours' states, so its weight in the filled states can be too high.", "These states are calculated without spin–orbit coupling, which would split Ba 5p.", "The remaining notes are on the crystal's structure and ground state.", "In our tests on five chlorides and bromides, the gap in r²SCAN with a U was up to 1.5 eV too narrow. We have tested no fluoride, whose gap may be several eV too narrow.", "r²SCAN+U can choose the wrong magnetic order, or give one to a crystal that really has none."], "caution": "The crystal's structure or ground state is in some doubt; see the notes after the results.", "structure": {"cell": {"a": 5.306, "c": 5.609}, "sites": [["Ba", "1a", 0, 0, 0], ["Ni", "2d", "1/3", "2/3", 0.5], ["F", "6k", 0.3744, 0, 0.2998]], "relaxed_in": "r²SCAN+U (U = 2.4 eV on Ni)", "starting_structure": "a calculated one from the Alexandria database"}, "values": {"filled_shells": {"Ba 5p": {"electrons_per_atom": 6.0, "centre_eV": -9.81, "lower_mark_eV": -9.9, "upper_mark_eV": -8.4}, "Ni 3d": {"electrons_per_atom": 8.1, "centre_eV": -1.62, "lower_mark_eV": -4.7, "upper_mark_eV": -0.3}, "F 2p": {"electrons_per_atom": 5.8, "centre_eV": -2.96, "lower_mark_eV": -4.6, "upper_mark_eV": -1.1}}, "shares_within_0.3_eV_of_the_valence_band_top_percent": {"Ni 3d": 68, "F 2p": 31, "the rest": 1}, "shares_within_0.3_eV_of_the_conduction_band_bottom_percent": {"Ni 3d": 89, "F 2p": 7, "Ba 5d": 1, "the rest": 2}, "shares_of_the_highest_filled_state_percent": {"Ni 3d": 70, "F 2p": 28, "the rest": 1}, "shares_of_the_lowest_empty_state_percent": {"Ni 3d": 87, "F 2p": 5, "Ba 5d": 4, "the rest": 4}, "other_spins_edge_below_the_valence_band_top_eV": 0.18, "other_spins_edge_above_the_conduction_band_bottom_eV": 0.33, "top_and_bottom_have_opposite_spins": false}, "ground_state": {"method": "r²SCAN+U", "program": "our DFT code", "energy_above_hull_meV_per_atom": 28, "magnetic_order": "ferromagnetic", "kind_of_order_is_decided_in_this_method": false}, "notes_on_the_results": {"notes": ["The highest energy at which Ba 5p holds most of the states is −9.68 eV, and the next band begins 4.55 eV above that.", "The remaining notes are on the crystal's structure and ground state.", "The magnetic order is undecided, since the lowest states are too close to rank with confidence.", "The gap depends on the order: in r²SCAN+U and on the same k-points, another state, with opposed spins and no net moment, has a gap that is 0.09 eV wider."]}, "run_times": {"this_property": ["Our DFT code, r²SCAN+U single point with density of states, 2 runs (9 atoms, 180 k-points, 1,440-point k-mesh for the density of states, spin-polarised): 19 s each on 16 vCPUs (AMD EPYC).", "Of these, the runs added for the analysis of the shells (methods run: r²SCAN+U) used 5.1 vCPU-minutes.", "Of these, the runs added for the analysis of the band edges (methods run: r²SCAN+U) used 5.1 vCPU-minutes.", "A calculation may also rest on runs that weren't added for it."]}}